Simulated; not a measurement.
{"formula": "AgGaS2", "space_group": "I-42d", "property": "an insulator's gap by self-consistent GW, with excitons in the screening", "method": {"name": "QSGW with the vertex, starting from the crystal as relaxed in r²SCAN", "program": "VASP 6.6.1; our DFT code", "as_run": ["QSGW with the vertex, by VASP on top of our DFT code's G₀W₀, on the structure that r²SCAN relaxed in our DFT code, without spin–orbit coupling or phonons. Starting from HSE06, the levels and orbitals are iterated in both G and the screening, first plainly and then with the attraction between electrons and holes in the screening."], "by_quantity": ["band gap, least direct gap: QSGW with the vertex"], "in_general": "Quasiparticle self-consistent GW, with a vertex that adds the attraction between electrons and holes to its screening, and so removes most of plain QSGW's excess. A like method missed measured gaps by 0.3 eV on average over 101 crystals (Großmann and colleagues, 2025). Spin–orbit coupling and phonons, which both narrow gaps, are left out. Our DFT code calculates the first step and VASP the further cycles. Our own scripts extrapolate the first step in plane waves and k-points, add the cycles' change, corrected for their coarse mesh, and interpolate onto denser bands.", "caveats": ["The vertex's step is from 8 k-points, with 36 filled bands and 34 empty ones. The numerical error is about ±0.20 eV, its largest part from the vertex's bands and cycles."]}, "notes": ["QSGW with the vertex, by VASP on top of our DFT code's G₀W₀, on the structure that r²SCAN relaxed in our DFT code, without spin–orbit coupling or phonons. Starting from HSE06, the levels and orbitals are iterated in both G and the screening, first plainly and then with the attraction between electrons and holes in the screening.", "The attraction between electrons and holes makes the electrons screen more strongly, and that is what narrows the gap."], "values": {"band_gap_by_QSGW_with_the_vertex_in_eV": 2.63, "least_direct_gap_by_QSGW_with_the_vertex_in_eV": 2.63}, "structure": {"cell": {"a": 5.758, "c": 10.384}, "sites": [["Ag", "4a", 0, 0, 0], ["Ga", "4b", 0, 0, 0.5], ["S", "8d", 0.2894, 0.25, 0.125]], "relaxed_in": "r²SCAN", "starting_structure": "a measured one from the Crystallography Open Database"}, "notes_on_the_results": {"notes": ["Band gap by QSGW with the vertex: 2.63 eV, direct, at Γ.", "Between the two edge states HSE06 gives a gap of 2.26 eV, one step of GW from it gives 2.65, QSGW gives 2.97 and QSGW with the vertex gives 2.63."], "on_the_method": {"uncertainty_of_the_calculation": {"band gap": "0.2 eV"}}}, "run_times": {"this_calculation": ["Our DFT code, G₀W₀@HSE06 quasiparticle energies with their ground state, 2 runs (8 atoms, 435 bands, 100 eV screening cutoff): 8.4 min (16 k-points) and 18 min (32 k-points) on 4 vCPUs (Intel Xeon).", "Our DFT code, G₀W₀@r²SCAN quasiparticle energies with their ground state, 3 runs (8 atoms, 4 k-points): from 45 s (435 bands, 100 eV screening cutoff) to 5.0 min (880 bands, 165 eV screening cutoff) on 4 vCPUs (Intel Xeon), summing to 8.1 min.", "Our DFT code, G₀W₀@r²SCAN quasiparticle energies with their ground state (8 atoms, 4 k-points, 1,691 bands, 260 eV screening cutoff): 8.9 min on 16 vCPUs (Intel Xeon).", "Our DFT code, r²SCAN single point with band energies (8 atoms, 75 k-points, bands at 5 k-points): 11 s on 4 vCPUs (Intel Xeon)."]}}